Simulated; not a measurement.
{"formula": "La5Ge2Bi2", "space_group": "Cmce", "property": "electric field gradients and quadrupole couplings", "method": {"name": "r²SCAN+rVV10", "program": "dft", "known_error": "In our tests on 74 crystals, none a known magnet or with a U, 83 quadrupole couplings lay typically 10% from the measured ones, but small ones can be far off, and in four salts with nearly degenerate d orbitals Fe's Mössbauer splittings were mostly 1.6 to 3 times too large."}, "notes": ["The gradients are for atoms at rest. Vzz is the tensor's principal value of largest size. A coupling is the size of eQVzz/h, for the isotope's tabulated quadrupole moment Q (Stone, IAEA, INDC(NDS)-0833, 2021, and for Bi arXiv:2503.19488). A site's number counts its element's sites in the structure's order. The gradients are calculated with harder PAW data than usual, which can change the gradients at elements other than Bi by about a tenth.", "Spin–orbit coupling is left out, which can move the gradients at and beside Bi. In our tests it moved some heavy elements' by next to nothing, and Bi's in Bi₂Se₃ by over half.", "The gradients are those of the magnetic state, whose order, uneven filling of the orbitals or slight distortion can give a site a gradient or an asymmetry that the structure's symmetry forbids. Where it makes a site's atoms differ, the largest is given. An NQR line leaves out the hyperfine field of that order, which would split it."], "caution": "Some of these results are doubtful; see the notes after them.", "values": {"sites": {"La1": {"Vzz_1e21_V_per_m2": 4.84, "asymmetry": 0.05, "isotope": "139La", "quadrupole_coupling_size_MHz": 24.1, "highest_NQR_line_MHz": 5.16}, "La2": {"Vzz_1e21_V_per_m2": -4.8, "asymmetry": 0.99, "isotope": "139La", "quadrupole_coupling_size_MHz": 23.9, "highest_NQR_line_MHz": 4.58}, "Ge": {"Vzz_1e21_V_per_m2": 5.47, "asymmetry": 0.23, "isotope": "73Ge", "quadrupole_coupling_size_MHz": 25.9, "highest_NQR_line_MHz": 4.3}, "Bi": {"Vzz_1e21_V_per_m2": 14.1, "asymmetry": 0.98, "isotope": "209Bi", "quadrupole_coupling_size_MHz": 144, "highest_NQR_line_MHz": 22.0}}}, "structure": {"cell": {"a": 16.165, "b": 8.437, "c": 8.467}, "sites": [["La", "4a", 0, 0, 0], ["La", "16g", 0.1267, 0.1644, 0.3376], ["Ge", "8f", 0, 0.1422, 0.6417], ["Bi", "8d", 0.2049, 0, 0]], "relaxed_in": "r²SCAN+rVV10", "starting_structure": "a calculated one from the Alexandria database"}, "ground_state": {"method": "r²SCAN+rVV10", "program": "dft", "energy_above_hull_meV_per_atom": 31, "magnetic_order": "ferromagnetic", "kind_of_order_is_decided_in_this_method": false}, "notes_on_the_results": {"notes": ["By Löwdin's projections, Bi's p orbital along the axis of Vzz holds 1.27 electrons, and the two across it 1.28 each on average. These counts move charge from anions to cations, so they compare only between sites with like neighbours, and to about 0.03 electron. In our tests an imbalance of under 0.2 electron followed the gradient poorly.", "At La1, La2 and Ge, a coarser mesh of k-points may change the gradient by up to a quarter, or by 0.04 × 10²¹ V/m² where it is small.", "Where the asymmetry is near 1, Vzz's sign and axis say little.", "The remaining notes are on the crystal's structure and ground state.", "The magnetic order is undecided, since the lowest states are too close to rank with confidence. DFT often gives a metal weak moments that the real one lacks, so this one's may not be real."]}, "run_times": {"this_property": ["r²SCAN+rVV10 single point with electric field gradients, 2 runs (18 atoms, spin-polarised, 800 eV cutoff): 3.1 min (144 k-points) and 7.0 min (320 k-points) on 16 vCPUs (AMD EPYC).", "r²SCAN+rVV10 single point (18 atoms, 144 k-points, spin-polarised): 2.0 min on 16 vCPUs (AMD EPYC).", "Together these used 3.2 vCPU-hours."]}}